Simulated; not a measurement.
{"formula": "Mg2SnSiP4", "space_group": "I-4", "property": "Bader charges", "method": {"name": "r²SCAN, with Bader's analysis of the density", "program": "our DFT code", "known_error": "In our tests on over 100 crystals, our DFT code's and VASP's mean charges of an element differed by 0.01 e in the median, and by about 0.3 e at most, in perchlorates, where our DFT code's match a calculation with all the electrons."}, "notes": ["A Bader charge is not an oxidation state: in a salt it's usually smaller, and in an alloy it also counts how the atoms share the space.", "Our own script averages the atoms' charges, and gives any maximum of the density on a bond between two like atoms of a non-metal or metalloid to those atoms.", "The values leave out spin–orbit coupling.", "The remaining notes are on the crystal's structure and ground state.", "The gap in r²SCAN is typically 20 to 30% too narrow, by our tests."], "structure": {"cell": {"a": 5.801, "c": 10.884}, "sites": [["Mg", "2a", 0, 0, 0], ["Mg", "2c", 0, 0.5, 0.25], ["Sn", "2b", 0, 0, 0.5], ["Si", "2d", 0, 0.5, 0.75], ["P", "8g", 0.2286, 0.2731, 0.866]], "relaxed_in": "r²SCAN", "starting_structure": "a calculated one from the Open Quantum Materials Database"}, "values": {"mean_charges_e": {"Mg": 1.62, "Sn": 1.03, "Si": 2.14, "P": -1.6}, "mean_basin_volumes_Å3": {"Mg": 6.9, "Sn": 22.2, "Si": 8.9, "P": 34.6}}, "ground_state": {"method": "r²SCAN", "program": "our DFT code", "energy_above_hull_meV_per_atom": 4, "magnetic_order": "none"}, "run_times": {"this_property": ["Our DFT code, r²SCAN single point with Bader charges (8 atoms, 200 k-points): 19 s on 4 vCPUs (AMD EPYC)."]}}